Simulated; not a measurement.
{"stack_from_the_bottom_up": "Ir(111) | about 12 Cl atoms per nm² | Ir(111)", "subject": "The electrical resistance and the adhesion of a join that holds foreign atoms, such as an etch, a precursor or the air leaves, as at the floor of a via in a chip's wiring.", "series": ["Conductors on both sides of about 12 Cl atoms per nm² (what changes is the conductor)", "Cl between two crystals of Ir(111) (what changes is its amount)", "About 12 foreign atoms per nm² between two crystals of Ir(111) (what changes is their element)"], "method": {"structure": "Plane-wave PAW r²SCAN in our DFT code, at 0 K, with a smooth cutoff centred on 570 eV and no spin–orbit coupling. The slab has 97 atoms and 58 Å², with vacuum beyond it and a dipole correction. Its crystals share one plane lattice, at which each bulk was relaxed along the normal. Each lead's outer planes keep that bulk's spacing, and the upper ones move as one block. The rest was relaxed with 12 k-points in the plane and 0.2 eV of Gaussian smearing, without spin.", "search": "The learned potentials PET-MAD-XS and PET-MAD proposed forms, in 900 relaxations and short anneals. Those varied each crystal's translation and twin, the foreign atoms' places, and the number of each lead's atoms at its face (by whole formula units), which come from or go to its bulk. 4 of 4 independent searches ended within 0.01 J/m² of PET-MAD's lowest. r²SCAN relaxed 14 forms, and the lowest that kept both leads' crystals whole is given. The faces, their orientation and the repeat were chosen, and the foreign atoms were kept at the join and from forming a gas's molecules, so their loss wasn't tried.", "resistance": "Landauer transmission at zero bias between two semi-infinite perfect crystals, from plane-wave PAW DFT in our DFT code, in r²SCAN, PBEsol, LAK (the meta-GGA of Lebeda, Aschebrock and Kümmel) and PBEsol+SOC (with spin–orbit coupling), all on one structure. The junction's potential comes from a slab of 187 atoms, with about 15 Å or more of each crystal, k-points that span 38 Å or more, a Gaussian smearing of 0.1 eV and no search for lower electronic states. Each crystal's potential comes from a bulk run of its own. The plane waves fade out smoothly around 570 eV in r²SCAN, 390 eV in PBEsol, 570 eV in LAK and 390 eV in PBEsol+SOC. The conductance per area, G, is averaged over the electrons' energies at 300 K, with the atoms at rest, and is summed over 517 inequivalent k-points in r²SCAN, which the program refined. With G₁ and G₂ the perfect crystals' ballistic conductances, the specific resistance is 1/G − (1/G₁ + 1/G₂)/2, a formula that takes the arriving electrons' directions to be randomised. 1 fΩ m² is 10⁻¹⁵ Ω m².", "adhesion": "The work of separation is the least that was found for a cut at the join, with the foreign atoms free to take any place on either face, so a fast crack may need more. The leads' atoms only relax after each such move, though that can rebuild a face. None comes from or goes to the bulk on parting, so the faces keep any vacancies of the join. The potentials relaxed 693 partings, and r²SCAN their best 5. Those came from two independent searches, whose works agreed within 0.01 J/m². They tried other places for the foreign atoms only in cuts that ran among them or within about a plane of the nearest, though then from any depth, and only relaxed the other cuts. Each half keeps the stack's plane lattice, and was shaken and relaxed by r²SCAN, with no other search for reconstructions. The energies are single points with 28 k-points and 0.15 eV of smearing, extrapolated to none, each with a search for lower electronic states, which tries other magnetic orders in r²SCAN only. PBEsol and RPBE use r²SCAN's structures, scaled evenly to their own mean volume of the two leads."}, "checks_and_errors": {"resistance": "This method missed its lab check. On sharp joins of 27 pairs of elemental metals, the main method differed from the resistances measured in cold, mostly sputtered multilayers by a factor of 1.8 on average, with 16 too high, and several off by over threefold. A magnet counted by a quarter of the sum of its two spins' resistances. Without the 4 pairs that mix most in those samples the mean factor was 1.6. Where two pairs' measurements differ by over 75%, it ordered them rightly 83% of the time. Through a layer of h-BN it was many orders of magnitude under the one measurement, whose transferred sheet may not have been in clean contact. We found no usable measurement for a conducting liner, a residue or a compound's join. As a second code, SIESTA with TBtrans repeated 88 of our smaller junctions in PBEsol, on the same structures and by the same formula. Of those, 53 had a liner or residue, and 81 were drawn at random. It gave no result on 2 more. It hadn't finished 2 more. Our DFT code's whole resistance differed from SIESTA's by a median 1.9%, and by at most 17%.", "adhesion": "Works of adhesion missed our lab check, on 12 similar pairs, nearly all with Cu. Clean cells at 0 K differed from the measurements, most of which were made hot, by 99% of their size on average (10 too high).", "our_tests_of_these_stacks": "In 12 stacks, longer leads with refined k-points moved the resistance by under 4%, but by 9% through graphene. In eight, denser k-points moved the work by under 1%. The structure is far less sure. Nearly tied forms have differed twofold in resistance. In ten such joins a repeat of 1.6 to 2 times the area, with nearly the same amount, changed the resistance by a median 11% and by up to 33%. It changed the work by a median 11% and by up to 43%, except that the weakest join's doubled. Those changes include any misses of the searches. In 12 drawn at random, a search of twice the effort from another seed ended over 0.01 J/m² lower twice and higher twice, by up to 0.09 J/m² (about 4% of a typical work). ", "limits": "A join with foreign atoms is in the lowest form that was found with the conductors' faces free to rearrange, and not as a process would leave it. Leads of one conductor are aligned or twinned, so their clean join has no ordinary grain boundary and little or no resistance, whereas two conductors' has its own. The repeat is too small for wide islands. Semilocal functionals can make an oxide or a halide conduct too well."}, "layers_in_r²SCAN": {"lower Ir": {"crystal": "fcc", "surface_cells": 9, "principal_strains_in_the_plane_percent": [0.0, 0.0], "strain_along_the_normal_percent": 0.0}, "Cl": {"atoms": {"Cl": 7}, "atoms_per_nm2": 12.1, "range_of_their_heights_A": 3.29}, "upper Ir": {"crystal": "fcc", "surface_cells": 9, "principal_strains_in_the_plane_percent": [0.0, 0.0], "strain_along_the_normal_percent": 0.0, "least_angle_between_its_closest_rows_and_those_of_the_crystal_below_deg": 0, "orientation": "the lower lead's, turned by 180° about the normal"}, "the_conductor's_atoms_at_the_join_beyond_two_perfect_faces": 0}, "resistance": {"by_method": {"r²SCAN": {"specific_resistance_fOhm_m2": 103, "conductance_per_fOhm_m2": 0.009685, "perfect_crystal's_ballistic_conductance_per_fOhm_m2": 1.89, "percent_of_channels_reflected": 99.5, "program's_estimate_of_the_k_sum's_error_in_the_conductance_percent": 1.0}, "PBEsol": {"specific_resistance_fOhm_m2": 73.5, "conductance_per_fOhm_m2": 0.01352, "perfect_crystal's_ballistic_conductance_per_fOhm_m2": 1.91, "percent_of_channels_reflected": 99.3, "program's_estimate_of_the_k_sum's_error_in_the_conductance_percent": 1.0}, "LAK": {"specific_resistance_fOhm_m2": 115, "conductance_per_fOhm_m2": 0.008622, "perfect_crystal's_ballistic_conductance_per_fOhm_m2": 1.86, "percent_of_channels_reflected": 99.5, "program's_estimate_of_the_k_sum's_error_in_the_conductance_percent": 0.9}, "PBEsol+SOC": {"specific_resistance_fOhm_m2": 72.7, "conductance_per_fOhm_m2": 0.01366, "perfect_crystal's_ballistic_conductance_per_fOhm_m2": 1.82, "percent_of_channels_reflected": 99.2, "program's_estimate_of_the_k_sum's_error_in_the_conductance_percent": 0.8}}, "range_across_methods_as_percent_of_their_mean": 47.0, "what_it_adds_to_a_via_of_10_by_10_nm_in_r²SCAN_ohm": 1030}, "adhesion": {"the weakest cut": {"work_of_separation_J_m2": {"r²SCAN": 0.05, "RPBE": 0.0}, "Cl_atoms_on_each_half": {"lower": 3, "upper": 4}, "outer_layers_of_each_relaxed_half_ending_at_its_face": {"lower": "9 Ir / 9 Ir / 3 Cl", "upper": "9 Ir / 4 Cl"}, "work_functions_of_the_parted_faces_in_r²SCAN_eV": {"lower half": 4.9, "upper half": 5.82}}}, "other_low_forms": [{"r²SCAN_energy_over_the_given_form_J_m2": 0.007, "r²SCAN_specific_resistance_fOhm_m2": 73.5, "doubts": ["Some of these results are doubtful; see the notes after them."], "notes_on_the_results": {"doubts": ["In r²SCAN: under 1% of the channels pass, so this is tunnelling, for which the method gives only trends and orders of magnitude."]}}, {"r²SCAN_energy_over_the_given_form_J_m2": 0.011, "r²SCAN_specific_resistance_fOhm_m2": 167, "doubts": ["Some of these results are doubtful; see the notes after them."], "notes_on_the_results": {"doubts": ["In r²SCAN: under 1% of the channels pass, so this is tunnelling, for which the method gives only trends and orders of magnitude."]}}], "with_copper_for_comparison": {"Cu(111) | about 12 Cl atoms per nm² | Cu(111)": {"specific_resistance_fOhm_m2": {"r²SCAN": 182, "PBEsol": 129, "LAK": 200}, "work_of_separation_J_m2": {"r²SCAN": 0.04, "PBEsol": 0.02}}}, "bonds_and_charges_in_r²SCAN": {"Cl": {"its_atoms": {"Cl": {"atoms": 7, "mean_bader_charge_e": -0.38}}, "their_neighbours": {"Cl-Cl": {"shortest_A": 3.51}, "Cl-Ir": {"shortest_A": 2.32, "within_2.92_A": {"for_each_atom": 2.3, "mean_A": 2.47}}}, "the_leads'_atoms_that_it_touches_beyond_that_range": {"Ir": {"atoms": 16, "mean_bader_charge_e": 0.1}}}, "the leads' deeper relaxed planes": {"lower Ir": {"Ir": {"atoms": 18, "mean_bader_charge_e": 0.03}}, "upper Ir": {"Ir": {"atoms": 18, "mean_bader_charge_e": 0.03}}}, "net_bader_charge_e_per_nm2": {"Cl": -4.6}}, "notes": ["From the bottom up, the repeat's layers of atoms around the Cl are 9 Ir / 9 Ir / 4 Cl / 3 Cl / 9 Ir / 9 Ir, with 2.2, 2.1, 3.2, 1.9 and 2.2 Å between their mean heights. One plane there is crossed by no bond of under 3.13 Å between the leads' atoms.", "A small or negative work, as in r²SCAN, PBEsol and RPBE, is unsure, since these methods have no long-range dispersion and only r²SCAN relaxed the gap.", "In r²SCAN, PBEsol, LAK and PBEsol+SOC: under 1% of the channels pass, so this is tunnelling, for which the method gives only trends and orders of magnitude."], "structure": {"about": "The relaxed slab. Its first 18 atoms and its next 18 are perfect crystal, which the lower and the upper lead continue.", "cell_A": [[8.1564, 0.0, 0.0], [-4.0782, 7.0637, 0.0], [0.0, 0.0, 39.0]], "atoms_A": [["Ir", 2.719, 3.139, 8.72], ["Ir", 1.359, 5.494, 8.72], ["Ir", 4.078, 0.785, 8.72], ["Ir", 5.438, 3.139, 8.72], ["Ir", 4.078, 5.494, 8.72], ["Ir", 6.797, 0.785, 8.72], ["Ir", 0.0, 3.139, 8.72], ["Ir", -1.359, 5.494, 8.72], ["Ir", 1.359, 0.785, 8.72], ["Ir", 1.359, 3.924, 6.5], ["Ir", 0.0, 6.279, 6.5], ["Ir", 2.719, 1.57, 6.5], ["Ir", 4.078, 3.924, 6.5], ["Ir", 2.719, 6.279, 6.5], ["Ir", 5.438, 1.57, 6.5], ["Ir", -1.359, 3.924, 6.5], ["Ir", -2.719, 6.279, 6.5], ["Ir", 0.0, 1.57, 6.5], ["Ir", -0.082, 6.124, 29.195], ["Ir", 1.277, 3.769, 29.195], ["Ir", 2.637, 1.415, 29.195], ["Ir", -2.801, 6.124, 29.195], ["Ir", -1.441, 3.769, 29.195], ["Ir", -0.082, 1.415, 29.195], ["Ir", 2.637, 6.124, 29.195], ["Ir", 3.996, 3.769, 29.195], ["Ir", 5.356, 1.415, 29.195], ["Ir", -1.441, 6.908, 31.415], ["Ir", -0.082, 4.554, 31.415], ["Ir", 1.277, 2.199, 31.415], ["Ir", 3.996, 6.908, 31.415], ["Ir", 5.356, 4.554, 31.415], ["Ir", 6.715, 2.199, 31.415], ["Ir", 1.277, 6.908, 31.415], ["Ir", 2.637, 4.554, 31.415], ["Ir", 3.996, 2.199, 31.415], ["Ir", 6.807, 0.796, 15.334], ["Ir", 5.451, 3.14, 15.332], ["Ir", 4.074, 5.492, 15.232], ["Ir", 1.342, 0.799, 15.334], ["Ir", -0.005, 3.137, 15.244], ["Ir", -1.356, 5.47, 15.334], ["Ir", 4.075, 0.783, 15.415], ["Ir", 2.694, 3.142, 15.334], ["Ir", 1.35, 5.472, 15.334], ["Ir", 5.429, 1.563, 13.218], ["Ir", 4.075, 3.905, 13.134], ["Ir", 2.701, 6.285, 13.135], ["Ir", -0.003, 1.564, 13.115], ["Ir", -1.366, 3.924, 13.115], ["Ir", -2.707, 6.285, 13.135], ["Ir", 2.72, 1.565, 13.219], ["Ir", 1.359, 3.924, 13.116], ["Ir", -0.004, 6.282, 13.219], ["Ir", 4.078, 2.356, 10.917], ["Ir", 2.716, 4.708, 10.925], ["Ir", 5.438, -0.001, 10.917], ["Ir", -1.363, 2.352, 10.934], ["Ir", -2.719, 4.708, 10.927], ["Ir", -0.001, 0.0, 10.927], ["Ir", 1.362, 2.352, 10.934], ["Ir", -0.001, 4.713, 10.934], ["Ir", 2.717, -0.001, 10.917], ["Ir", 4.01, 3.776, 22.598], ["Ir", 5.334, 1.421, 22.599], ["Ir", 2.632, 6.1, 22.599], ["Ir", 1.257, 3.774, 22.598], ["Ir", 2.632, 1.392, 22.599], ["Ir", -0.069, 6.13, 22.598], ["Ir", -1.446, 3.747, 22.599], ["Ir", -0.071, 1.421, 22.598], ["Ir", -2.823, 6.131, 22.599], ["Ir", 2.634, 4.571, 24.763], ["Ir", 4.009, 2.188, 24.764], ["Ir", 1.261, 6.899, 24.765], ["Ir", -0.068, 4.543, 24.763], ["Ir", 1.26, 2.189, 24.764], ["Ir", -1.444, 6.925, 24.764], ["Ir", 5.338, 4.544, 24.764], ["Ir", 6.712, 2.216, 24.764], ["Ir", 4.009, 6.897, 24.763], ["Ir", 1.277, 5.34, 26.981], ["Ir", 2.636, 2.984, 27.011], ["Ir", 3.997, 0.629, 26.981], ["Ir", -1.442, 5.338, 27.011], ["Ir", -0.081, 2.983, 26.981], ["Ir", 1.277, 0.631, 26.981], ["Ir", 3.997, 5.338, 26.981], ["Ir", 5.355, 2.985, 26.981], ["Ir", 6.715, 0.63, 27.011], ["Cl", 4.063, 0.776, 17.737], ["Cl", -1.426, 5.353, 20.662], ["Cl", 6.706, 0.632, 20.661], ["Cl", 2.163, 4.394, 17.378], ["Cl", 2.643, 2.972, 20.66], ["Cl", -2.198, 4.393, 17.37], ["Cl", 0.004, 0.624, 17.375]]}, "run_times": ["r²SCAN relaxation of a bulk crystal, in our DFT code (1 atoms): 6 s on 8 vCPUs (AMD EPYC).", "r²SCAN relaxation of the bulk crystals on their common plane lattice, in our DFT code (1 atoms): 10 s on 8 vCPUs (AMD EPYC).", "search for the stack's forms with the learned potentials PET-MAD-XS and PET-MAD, 4 runs (97 atoms): 616 to 1,056 s each on 16 vCPUs (AMD EPYC).", "r²SCAN relaxation of the stack, in our DFT code, 11 runs (96 to 98 atoms): 256 to 1,206 s each on 16 vCPUs (AMD EPYC).", "r²SCAN relaxation of the stack, in our DFT code, 3 runs (97 to 99 atoms): 16 to 21 s each on one H200.", "r²SCAN single point of a strained bulk crystal, in our DFT code (1 atoms): 11 s on 8 vCPUs (AMD EPYC).", "r²SCAN single point, in our DFT code, 5 runs (48 to 97 atoms): 32 to 91 s each on one H200.", "search for the weakest cut with the learned potentials PET-MAD-XS and PET-MAD, 2 runs (97 atoms): 174 to 225 s each on 16 vCPUs (AMD EPYC, Intel Xeon).", "r²SCAN relaxation of one of the parted halves, in our DFT code, 10 runs (47 to 50 atoms): 9 to 11 s each on one H200.", "PBEsol relaxation of a bulk crystal, in our DFT code (1 atoms): 5 s on 8 vCPUs (AMD EPYC).", "PBEsol single point, in our DFT code, 3 runs (48 to 97 atoms): 17 to 30 s each on one H200.", "RPBE relaxation of a bulk crystal, in our DFT code (1 atoms): 5 s on 8 vCPUs (AMD EPYC).", "RPBE single point, in our DFT code, 3 runs (48 to 97 atoms): 20 to 31 s each on one H200.", "r²SCAN transmission in our DFT code, 6 runs (187 atoms): 105 to 305 s each on one H200.", "PBEsol transmission in our DFT code, 2 runs (187 atoms): 79 to 251 s each on one H200.", "LAK transmission in our DFT code, 2 runs (187 atoms): 110 to 302 s each on one H200.", "PBEsol+SOC transmission in our DFT code (187 atoms): 378 s on one H200.", "PBEsol+SOC transmission in our DFT code (187 atoms): 1,803 s on one H100."]}